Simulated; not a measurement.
{"formula": "BaMgPt2Si2", "space_group": "P-3m1", "property": "band gap", "method": {"name": "HSE06, without phonons or spin–orbit coupling", "program": "dft", "known_error": "In our tests HSE06 closed several narrow gaps, of up to 0.3 eV, and an optical one of 0.75 eV. A zero can also be false where the real crystal has a lower symmetry."}, "structure": {"cell": {"a": 4.277, "c": 7.752}, "sites": [["Ba", "1a", 0, 0, 0], ["Mg", "1b", 0, 0, 0.5], ["Pt", "2d", "1/3", "2/3", 0.3322], ["Si", "2d", "1/3", "2/3", 0.6781]], "relaxed_in": "r²SCAN", "starting_structure": "a calculated one from the Alexandria database"}, "values": {"band_gap_eV": 0.0, "band_gap_with_spin_orbit_eV": null}, "ground_state": {"method": "r²SCAN", "program": "dft", "energy_above_hull_meV_per_atom": 53, "band_gap_eV": 0.0, "band_gap_with_spin_orbit_eV": 0.0, "magnetic_order": "none"}, "notes_on_the_results": {"notes": ["HSE06 with spin–orbit coupling wasn't run, since so plain a metal would have no gap with it either."]}, "run_times": {"this_property": ["HSE06 single point with band energies (6 atoms, 196 k-points, bands at 9 k-points): 27 s on 16 vCPUs (AMD EPYC)."]}}